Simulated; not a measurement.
{"formula": "Cs2Gd6N2Te7", "space_group": "C2/m", "property": "shifts of the vibrations at Γ with pressure", "method": {"name": "harmonic modes at Γ, from force constants by displacements in r²SCAN+rVV10, in cells with 2% less and more volume, with the shape and atoms relaxed, in the same magnetic order", "program": "The DFT code, with our own scripts for the modes and their slopes", "known_error": "We haven't tested a magnet's slopes against measurement, but in 14 insulators without moments, half of 62 measured slopes, all under 10 cm⁻¹ per GPa, were met within 0.4."}, "notes": ["A Grüneisen parameter is −d ln ν/d ln V, and a slope is that times the frequency over the bulk modulus, both at zero pressure and 0 K.", "Under 50 cm⁻¹ neither a Grüneisen parameter nor a slope counts as a value, since a small error in the forces can change them much.", "In our tests, two codes' Grüneisen parameters differed by up to 0.15 for lines above 170 cm⁻¹, and mostly by up to 0.4 for those from 90 to 150, and none under 90 was compared. For a line near 90 cm⁻¹ that pressure softens fast, they were −5.9 and −4.4.", "Polar modes are taken at their transverse frequencies.", "The cell's angles change too, so the axes' changes needn't add up to the volume's.", "The values leave out spin–orbit coupling.", "The remaining notes are on the crystal's structure and ground state.", "Without spin–orbit coupling, a narrow gap in r²SCAN+rVV10 of a compound of Sb, Te, Hg or Tl can be too wide as well as too narrow.", "With spin–orbit coupling a gap in r²SCAN+rVV10 is usually too narrow, so it needn't be nearer the real one than the gap without.", "r²SCAN+rVV10 can choose the wrong magnetic order, or give one to a crystal that really has none."], "caution": "Some of these results are doubtful; see the notes after them.", "values": {"highest_mode_slope_cm-1_per_GPa": 3.8, "highest_mode_gruneisen_parameter": 0.24, "least_gruneisen_parameter_of_modes_from_50_cm-1": 0.23, "modes": [{"frequency_cm-1": 33, "symmetry": "Bg", "allowed_in": "Raman", "gruneisen_parameter": null, "slope_cm-1_per_GPa": null, "kinetic_energy_and_motion": "Gd 53%, Te 41%"}, {"frequency_cm-1": 37, "symmetry": "Bu", "allowed_in": "infrared", "gruneisen_parameter": null, "slope_cm-1_per_GPa": null, "kinetic_energy_and_motion": "Te 80%, Gd 19%"}, {"frequency_cm-1": 38, "symmetry": "Ag", "allowed_in": "Raman", "gruneisen_parameter": null, "slope_cm-1_per_GPa": null, "kinetic_energy_and_motion": "Te 42%, Gd 30%, Cs 28%"}, {"frequency_cm-1": 42, "symmetry": "Bg", "allowed_in": "Raman", "gruneisen_parameter": null, "slope_cm-1_per_GPa": null, "kinetic_energy_and_motion": "Cs 89%"}, {"frequency_cm-1": 43, "symmetry": "Ag", "allowed_in": "Raman", "gruneisen_parameter": null, "slope_cm-1_per_GPa": null, "kinetic_energy_and_motion": "Cs 72%"}, {"frequency_cm-1": 45, "symmetry": "Au", "allowed_in": "infrared", "gruneisen_parameter": null, "slope_cm-1_per_GPa": null, "kinetic_energy_and_motion": "Cs 85%"}, {"frequency_cm-1": 50, "symmetry": "Bu", "allowed_in": "infrared", "gruneisen_parameter": null, "slope_cm-1_per_GPa": null, "kinetic_energy_and_motion": "Cs 80%"}, {"frequency_cm-1": 54, "symmetry": "Bu", "allowed_in": "infrared", "gruneisen_parameter": 0.6, "slope_cm-1_per_GPa": 1.0, "kinetic_energy_and_motion": "Te 70%, Gd 24%"}, {"frequency_cm-1": 56, "symmetry": "Ag", "allowed_in": "Raman", "gruneisen_parameter": 2.5, "slope_cm-1_per_GPa": 4.1, "kinetic_energy_and_motion": "Cs 39%, Te 35%, Gd 26%"}, {"frequency_cm-1": 57, "symmetry": "Bu", "allowed_in": "infrared", "gruneisen_parameter": 2.7, "slope_cm-1_per_GPa": 4.5, "kinetic_energy_and_motion": "Cs 79%"}, {"frequency_cm-1": 59, "symmetry": "Au", "allowed_in": "infrared", "gruneisen_parameter": 0.5, "slope_cm-1_per_GPa": 0.9, "kinetic_energy_and_motion": "Gd 51%, Te 49%"}, {"frequency_cm-1": 62, "symmetry": "Ag", "allowed_in": "Raman", "gruneisen_parameter": 2.0, "slope_cm-1_per_GPa": 3.6, "kinetic_energy_and_motion": "Te 44%, Gd 36%, Cs 20%"}, {"frequency_cm-1": 63, "symmetry": "Bg", "allowed_in": "Raman", "gruneisen_parameter": 0.6, "slope_cm-1_per_GPa": 1.1, "kinetic_energy_and_motion": "Gd 48%, Te 47%"}, {"frequency_cm-1": 67, "symmetry": "Au", "allowed_in": "infrared", "gruneisen_parameter": 1.8, "slope_cm-1_per_GPa": 3.6, "kinetic_energy_and_motion": "Te 53%, Gd 46%"}, {"frequency_cm-1": 72, "symmetry": "Ag", "allowed_in": "Raman", "gruneisen_parameter": 2.2, "slope_cm-1_per_GPa": 4.6, "kinetic_energy_and_motion": "Gd 37%, Cs 34%, Te 29%"}, {"frequency_cm-1": 78, "symmetry": "Bg", "allowed_in": "Raman", "gruneisen_parameter": 2.7, "slope_cm-1_per_GPa": 6.1, "kinetic_energy_and_motion": "Gd 70%, Te 30%"}, {"frequency_cm-1": 79, "symmetry": "Bu", "allowed_in": "infrared", "gruneisen_parameter": 0.8, "slope_cm-1_per_GPa": 1.8, "kinetic_energy_and_motion": "Te 56%, Gd 43%"}, {"frequency_cm-1": 87, "symmetry": "Ag", "allowed_in": "Raman", "gruneisen_parameter": 1.1, "slope_cm-1_per_GPa": 2.8, "kinetic_energy_and_motion": "Te 74%, Gd 20%"}, {"frequency_cm-1": 88, "symmetry": "Au", "allowed_in": "infrared", "gruneisen_parameter": 2.2, "slope_cm-1_per_GPa": 5.7, "kinetic_energy_and_motion": "Te 86%"}, {"frequency_cm-1": 91, "symmetry": "Bu", "allowed_in": "infrared", "gruneisen_parameter": 1.1, "slope_cm-1_per_GPa": 3.1, "kinetic_energy_and_motion": "Te 80%"}, {"frequency_cm-1": 93, "symmetry": "Bg", "allowed_in": "Raman", "gruneisen_parameter": 0.9, "slope_cm-1_per_GPa": 2.5, "kinetic_energy_and_motion": "Te 81%, Gd 18%"}, {"frequency_cm-1": 93, "symmetry": "Bu", "allowed_in": "infrared", "gruneisen_parameter": 1.0, "slope_cm-1_per_GPa": 2.7, "kinetic_energy_and_motion": "Te 77%, Gd 21%"}, {"frequency_cm-1": 93, "symmetry": "Au", "allowed_in": "infrared", "gruneisen_parameter": 2.5, "slope_cm-1_per_GPa": 6.7, "kinetic_energy_and_motion": "Te 66%, Gd 33%"}, {"frequency_cm-1": 103, "symmetry": "Ag", "allowed_in": "Raman", "gruneisen_parameter": 0.8, "slope_cm-1_per_GPa": 2.3, "kinetic_energy_and_motion": "Te 70%, Gd 30%"}, {"frequency_cm-1": 105, "symmetry": "Ag", "allowed_in": "Raman", "gruneisen_parameter": 0.7, "slope_cm-1_per_GPa": 2.1, "kinetic_energy_and_motion": "Gd 75%, Te 22%"}, {"frequency_cm-1": 106, "symmetry": "Ag", "allowed_in": "Raman", "gruneisen_parameter": 0.8, "slope_cm-1_per_GPa": 2.4, "kinetic_energy_and_motion": "Te 62%, Gd 36%"}, {"frequency_cm-1": 108, "symmetry": "Bu", "allowed_in": "infrared", "gruneisen_parameter": 1.0, "slope_cm-1_per_GPa": 3.2, "kinetic_energy_and_motion": "Gd 50%, Te 49%"}, {"frequency_cm-1": 112, "symmetry": "Au", "allowed_in": "infrared", "gruneisen_parameter": 0.6, "slope_cm-1_per_GPa": 2.0, "kinetic_energy_and_motion": "Gd 57%, Te 43%"}, {"frequency_cm-1": 114, "symmetry": "Bg", "allowed_in": "Raman", "gruneisen_parameter": 0.7, "slope_cm-1_per_GPa": 2.4, "kinetic_energy_and_motion": "Te 51%, Gd 48%"}, {"frequency_cm-1": 114, "symmetry": "Au", "allowed_in": "infrared", "gruneisen_parameter": 0.7, "slope_cm-1_per_GPa": 2.3, "kinetic_energy_and_motion": "Te 55%, Gd 44%"}, {"frequency_cm-1": 115, "symmetry": "Bg", "allowed_in": "Raman", "gruneisen_parameter": 0.7, "slope_cm-1_per_GPa": 2.3, "kinetic_energy_and_motion": "Gd 55%, Te 44%"}, {"frequency_cm-1": 118, "symmetry": "Bu", "allowed_in": "infrared", "gruneisen_parameter": 1.0, "slope_cm-1_per_GPa": 3.6, "kinetic_energy_and_motion": "Te 79%, Gd 20%"}, {"frequency_cm-1": 122, "symmetry": "Ag", "allowed_in": "Raman", "gruneisen_parameter": 1.2, "slope_cm-1_per_GPa": 4.4, "kinetic_energy_and_motion": "Gd 56%, Te 43%"}, {"frequency_cm-1": 122, "symmetry": "Bu", "allowed_in": "infrared", "gruneisen_parameter": 1.4, "slope_cm-1_per_GPa": 5.1, "kinetic_energy_and_motion": "Te 54%, Gd 45%"}, {"frequency_cm-1": 125, "symmetry": "Ag", "allowed_in": "Raman", "gruneisen_parameter": 1.3, "slope_cm-1_per_GPa": 4.8, "kinetic_energy_and_motion": "Te 94%"}, {"frequency_cm-1": 135, "symmetry": "Bu", "allowed_in": "infrared", "gruneisen_parameter": 1.7, "slope_cm-1_per_GPa": 6.8, "kinetic_energy_and_motion": "Te 71%, Gd 29%"}, {"frequency_cm-1": 149, "symmetry": "Ag", "allowed_in": "Raman", "gruneisen_parameter": 0.8, "slope_cm-1_per_GPa": 3.7, "kinetic_energy_and_motion": "Gd 64%, Te 36%"}, {"frequency_cm-1": 152, "symmetry": "Bu", "allowed_in": "infrared", "gruneisen_parameter": 0.8, "slope_cm-1_per_GPa": 3.4, "kinetic_energy_and_motion": "Gd 66%, Te 34%"}, {"frequency_cm-1": 157, "symmetry": "Ag", "allowed_in": "Raman", "gruneisen_parameter": 0.8, "slope_cm-1_per_GPa": 3.7, "kinetic_energy_and_motion": "Gd 73%, Te 27%"}, {"frequency_cm-1": 158, "symmetry": "Bu", "allowed_in": "infrared", "gruneisen_parameter": 0.8, "slope_cm-1_per_GPa": 3.6, "kinetic_energy_and_motion": "Gd 68%, Te 32%"}, {"frequency_cm-1": 175, "symmetry": "Ag", "allowed_in": "Raman", "gruneisen_parameter": 0.61, "slope_cm-1_per_GPa": 3.1, "kinetic_energy_and_motion": "Gd 90%"}, {"frequency_cm-1": 182, "symmetry": "Bu", "allowed_in": "infrared", "gruneisen_parameter": 0.68, "slope_cm-1_per_GPa": 3.6, "kinetic_energy_and_motion": "Gd 84%"}, {"frequency_cm-1": 281, "symmetry": "Au", "allowed_in": "infrared", "gruneisen_parameter": 1.43, "slope_cm-1_per_GPa": 11.8, "kinetic_energy_and_motion": "N 98%; stretches Gd–N"}, {"frequency_cm-1": 286, "symmetry": "Bg", "allowed_in": "Raman", "gruneisen_parameter": 1.45, "slope_cm-1_per_GPa": 12.2, "kinetic_energy_and_motion": "N 99%; stretches Gd–N"}, {"frequency_cm-1": 480, "symmetry": "Bu", "allowed_in": "infrared", "gruneisen_parameter": 0.41, "slope_cm-1_per_GPa": 5.8, "kinetic_energy_and_motion": "N 96%; stretches Gd–N"}, {"frequency_cm-1": 513, "symmetry": "Ag", "allowed_in": "Raman", "gruneisen_parameter": 0.43, "slope_cm-1_per_GPa": 6.4, "kinetic_energy_and_motion": "N 96%; stretches Gd–N"}, {"frequency_cm-1": 527, "symmetry": "Bu", "allowed_in": "infrared", "gruneisen_parameter": 0.23, "slope_cm-1_per_GPa": 3.5, "kinetic_energy_and_motion": "N 97%; stretches Gd–N"}, {"frequency_cm-1": 544, "symmetry": "Ag", "allowed_in": "Raman", "gruneisen_parameter": 0.24, "slope_cm-1_per_GPa": 3.8, "kinetic_energy_and_motion": "N 96%; stretches Gd–N"}], "bulk_modulus_GPa": 34, "percent_change_of_axes_for_1_percent_of_volume": {"a": 0.47, "b": 0.28, "c": 0.31}}, "structure": {"cell": {"a": 23.981, "b": 4.238, "c": 11.444, "beta": 103.71}, "sites": [["Cs", "4i", 0.0663, 0, 0.6974], ["Gd", "4i", 0.1648, 0, 0.391], ["Gd", "4i", 0.2158, 0, 0.13], ["Gd", "4i", 0.4098, 0, 0.8629], ["N", "4i", 0.1377, 0, 0.1956], ["Te", "2a", 0, 0, 0], ["Te", "4i", 0.2405, 0, 0.6623], ["Te", "4i", 0.3367, 0, 0.0584], ["Te", "4i", 0.4254, 0, 0.5952]], "relaxed_in": "r²SCAN+rVV10", "starting_structure": "a calculated one from the Open Quantum Materials Database"}, "ground_state": {"method": "r²SCAN+rVV10", "program": "dft", "energy_above_hull_meV_per_atom": 0, "magnetic_order": "antiferromagnetic", "kind_of_order_is_decided_in_this_method": false}, "notes_on_the_results": {"notes": ["Those differ slightly, which adds to the error of any difference between the runs, and can by itself fail a check.", "A separate calculation of its harmonic spectrum, by frozen waves, found no imaginary mode at its own wavevectors.", "The remaining notes are on the crystal's structure and ground state.", "The magnetic order is undecided, since the lowest states are too close to rank with confidence.", "The gap depends on the order: in r²SCAN+rVV10 and on the same k-points, another state, with a net moment of 14.0 μB per formula unit, has a gap that is 0.11 eV narrower."]}, "run_times": {"this_property": ["r²SCAN+rVV10 relaxation in a fixed cell, 7 runs (17 atoms, 96 k-points, spin-polarised): from 2.1 min (3 steps) to 3.6 min (5 steps) on 16 vCPUs (AMD EPYC), summing to 20 min.", "r²SCAN+rVV10 finite-difference Γ-point phonons with their ground state (17 atoms, 60 k-points, spin-polarised): 23 min on 16 vCPUs (AMD EPYC).", "r²SCAN+rVV10 finite-difference Γ-point phonons with their ground state, 3 runs (17 atoms, 192 k-points, spin-polarised): 2.3 to 5.1 h each on 16 vCPUs, summing to 10 h.", "Together these used 176 vCPU-hours."]}}